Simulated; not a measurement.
{"formula": "Sr3Pd2Pt7", "space_group": "R-3m", "property": "orbital make-up of the electronic states", "method": {"name": "r²SCAN, with Löwdin's projections of the states", "program": "our DFT code", "known_error": "In our tests on 61 crystals, our DFT code and VASP agreed within 0.05 eV on a centre and 1 point on a share nine times in ten, but another choice of orbitals often changes a share by 10 to 60% of itself, and typically moves a centre by 0.1 eV, or by 0.3 for an early metal's d and 0.7 for a metal's p."}, "notes": ["Our DFT code projects the states on free atoms' orbitals, made orthogonal by Löwdin's method, and our own script averages over energy, so counts and shares are approximate.", "A shell's centre is the mean energy of the middle 80% of its filled states, over all its element's atoms, and its marks are the means around their 10% and 90% points. Its count includes its share of the bonds, so a formally empty shell has one too.", "Energies are from the Fermi level, and states are counted down to −12 eV. A shell may have gaps between its marks, so its centre is a mean and needn't be a level. Weight in a distant band can pull a mark far out, and the centre too.", "Densities of states are of both spins, and are converged to about 5%, except beside narrow peaks and in dips. Those at the Fermi level are averaged over about 0.1 eV, so beside a steep edge they take in its tail.", "The rest of the states lies in shells that aren't named, such as most elements' outer s, or in no orbital, as between the atoms. Most metals' empty p shells aren't projected on, so their neighbours' counts and shares take in part of that weight.", "The empty d shell of Sr is projected on for the shares, and not for the counts.", "The d shell of Sr is wide enough to take in part of the neighbours' states, so its weight at the Fermi level can be too high.", "These states are calculated without spin–orbit coupling, which would split Pt 5d."], "structure": {"cell": {"a": 5.46, "c": 26.778}, "sites": [["Sr", "3a", 0, 0, 0], ["Sr", "6c", 0, 0, 0.141], ["Pd", "6c", 0, 0, 0.3317], ["Pt", "3b", 0, 0, 0.5], ["Pt", "18h", 0.1658, 0.8342, 0.2497]], "relaxed_in": "r²SCAN", "starting_structure": "a calculated one from the Open Quantum Materials Database"}, "values": {"filled_shells": {"Pd 4d": {"electrons_per_atom": 9.4, "centre_eV": -2.53, "lower_mark_eV": -4.6, "upper_mark_eV": -0.9}, "Pt 5d": {"electrons_per_atom": 9.1, "centre_eV": -3.15, "lower_mark_eV": -5.1, "upper_mark_eV": -1.2}}, "states_at_the_fermi_level_per_eV_per_atom": 0.53, "mean_states_per_eV_per_atom_in_ranges_from_the_fermi_level": {"−1.5 to 0 eV": 0.93, "−0.3 to 0 eV": 0.43, "0 to 0.3 eV": 0.59, "0 to 1.5 eV": 0.39}, "shares_at_the_fermi_level_percent": {"Pt 5d": 65, "Pd 4d": 16, "Sr 4d": 6, "the rest": 14}, "states_at_the_fermi_level_per_eV_per_atom_of_its_element": {"Sr 4d": 0.12, "Pd 4d": 0.49, "Pt 5d": 0.59}}, "ground_state": {"method": "r²SCAN", "program": "our DFT code", "energy_above_hull_meV_per_atom": 0, "magnetic_order": "none"}, "notes_on_the_results": {"notes": ["Within 1.5 eV of the Fermi level the density of states, per eV and atom and averaged over about 0.1 eV, is highest (1.82) at −1.45 eV. Within 1.5 eV of the Fermi level it is lowest (0.22) at +1.10 eV."]}, "run_times": {"this_property": ["Our DFT code, r²SCAN single point with density of states, 2 runs (12 atoms, 8×8×8 k-mesh, 14×14×14 k-mesh for the density of states): 46 to 50 s each on 16 vCPUs (AMD EPYC).", "Of these, the runs added for the analysis of the shells (methods run: r²SCAN) used 13 vCPU-minutes.", "Of these, the runs added for the analysis of the Fermi level (methods run: r²SCAN) used 12 vCPU-minutes.", "A calculation may also rest on runs that weren't added for it."]}}